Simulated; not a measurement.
{"formula": "AlAsO3", "space_group": "R-3", "property": "one free layer's structure and bands, and the energy to peel it off the crystal", "method": {"name": "r²SCAN+rVV10, with HSE06 for the gap that is marked so", "program": "our DFT code", "known_error": "In our tests its exfoliation energies lay within the wide scatter of measurements for three crystals and 35% under the one measurement for a fourth, the gaps of 11 monolayers were on average a fifth narrower than tunnelling spectra give on a substrate (which itself narrows them), and the ionisation energies of three dichalcogenides were within 0.15 eV of the usual values on a substrate, so that with the narrow gaps their affinities came out 0.4 to 0.6 eV too large, while wide-gap BN's ionisation energy was 1.5 eV too small. Those tests were all without HSE06."}, "notes": ["The layer's values leave out spin–orbit coupling.", "The layer was relaxed with about 14 Å of vacuum between its images, keeping its symmetry, and wasn't tested for distortions or unstable vibrations. Its cell is converged to about 0.3% by its stress, with any steps made between relaxations in fixed cells.", "The space group and the ground state are the bulk crystal's, as are the sizes of the errors in the later notes, though their warnings about the method hold for the layer too.", "The remaining notes are on the crystal's structure and ground state.", "The gap in r²SCAN+rVV10 is typically 20 to 30% too narrow, by our tests."], "caution": "Some of these results are doubtful; see the notes after them.", "values": {"exfoliation_energy_meV_per_Å2": 15.6, "exfoliation_energy_meV_per_atom": 31, "layer_band_gap_eV": 5.22, "layer_gap_is_direct": false, "layer_least_direct_gap_eV": 5.66, "layer_valence_top_at": "Γ", "layer_conduction_bottom_at": "M", "layer_band_gap_hse06_eV": 6.01, "layer_ionisation_energy_eV": 6.15, "layer_electron_affinity_eV": 0.93, "layer_magnetic_order": "none", "layer_thickness_between_outermost_nuclei_Å": 3.74, "layer_strain_when_freed_percent": 0.0, "layer_spacing_in_the_crystal_Å": 6.32, "shortest_contact_between_layers_Å": 3.75}, "structure": {"free_layer": {"layer_group_in_its_standard_setting": "p-31m", "cell": {"a": 4.748, "b": 4.748, "gamma": 120.0}, "columns": ["element", "x", "y", "height_Å"], "atoms": [["Al", 0.3333, 0.6667, 0.0], ["Al", 0.6667, 0.3333, 0.0], ["As", 0.0, 0.0, -1.872], ["As", 0.0, 0.0, 1.872], ["O", 0.0, 0.6628, -1.038], ["O", 0.3372, 0.3372, -1.038], ["O", 0.6628, 0.0, -1.038], ["O", 0.0, 0.3372, 1.038], ["O", 0.3372, 0.0, 1.038], ["O", 0.6628, 0.6628, 1.038]], "relaxed_in": "r²SCAN+rVV10"}, "bulk_crystal": {"cell": {"a": 4.748, "c": 18.953}, "sites": [["Al", "6c", 0, 0, 0.1668], ["As", "6c", 0, 0, 0.4013], ["O", "18f", 0.0004, 0.3375, 0.5548]], "relaxed_in": "r²SCAN+rVV10", "starting_structure": "a calculated one from the Alexandria database"}}, "ground_state": {"method": "r²SCAN+rVV10", "program": "our DFT code", "energy_above_hull_meV_per_atom": 1, "magnetic_order": "none"}, "repeats": [{"of": "the peeling of one layer", "report": ["VASP repeated the free layer in r²SCAN+rVV10, with its atoms where our DFT code left them, and our DFT code's figures are in brackets: its gap is 5.21 eV (5.22), its least direct gap is 0.38 eV more than that (0.44), its highest filled level lies 6.16 eV below the vacuum's (6.15), its lowest empty one 0.95 eV (0.93) and the exfoliation energy is 15.7 meV/Å² (15.6). The band edges were looked for on a mesh, at the special points and where our DFT code has them, in the cell that it finds for the bands, with no further search."]}], "notes_on_the_results": {"notes": ["Where the edges lie is less sure than the gap, since other valleys may come close.", "In HSE06, by our DFT code, at the same positions and without spin–orbit coupling, the layer's gap is 6.01 eV, direct or nearly so. The crystal's gap in HSE06 is 5.11 eV.", "The shortest contact between the crystal's layers is As–O, which may be partly a chemical bond, unlike those in the van der Waals crystals of our tests."]}, "run_times": {"this_property": ["Our DFT code, r²SCAN+rVV10 single point, 4 runs (10 atoms): from 5 s to 8 s (both of those: 5×5×5 k-mesh) on 4 vCPUs (AMD EPYC), summing to 27 s.", "Our DFT code, r²SCAN+rVV10 relaxation in a fixed cell, 2 runs (10 atoms, 25 k-points, cell with vacuum): 7 s (4 steps) and 9 s (3 steps) on 4 vCPUs (AMD EPYC).", "Our DFT code, r²SCAN+rVV10 single point with band energies, 2 runs (10 atoms, 25 k-points, cell with vacuum): 6 s (bands at 11 k-points) and 9 s (bands at 30 k-points) on 4 vCPUs (AMD EPYC).", "Our DFT code, r²SCAN+rVV10 single point with band energies (10 atoms, 25 k-points, bands at 57 k-points, cell with vacuum): 8 s on 16 vCPUs (AMD EPYC).", "Our DFT code, HSE06 single point with band energies, 2 runs (10 atoms): 8 s (49 k-points, bands at 2 k-points) and 22 s (32 k-points, bands at 3 k-points, cell with vacuum) on 16 vCPUs (AMD EPYC).", "Together these used 14 vCPU-minutes."]}}